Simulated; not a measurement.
{"formula": "HfNi12Zn2Ga", "space_group": "P4/mmm", "property": "relaxed structure and formation energy", "method": {"name": "r²SCAN", "program": "dft", "known_error": "On magnetic metals in our tests, it missed measured formation enthalpies by 0.08 eV per atom and volumes by 2% on average. Its competing phases and elements may have used any of our builds. Put on one zero, their energies agreed within 0.13 meV per atom in nine of ten, but about one magnetic run in fifty ended in another state."}, "notes": ["A learned potential took the relaxation's first steps, and DFT finished it. No distortion of lower symmetry was looked for, except any that an order of spins or orbitals brings, so the crystal may be unstable against one.", "The values with spin–orbit coupling rest on a further run, with no atom moved and the spins started along c. All the others leave it out.", "The hull is built from a list of measured and predicted phases of these elements, in the same method. Most of those were relaxed by a learned potential and then loosely by DFT, which in a few left the potential's cell as it was.", "In our tests the cohesive energies of 22 transition metals missed by 0.4 eV per atom on average, and a compound carries its elements' errors in proportion.", "The states at the Fermi level are averaged over about 0.1 eV.", "A label such as Ni1 counts that element's sites, in the structure's order.", "Our list of phases has no other structure of this formula, so none was compared.", "r²SCAN can give a metal moments that are too large, or that the real one lacks, and can choose the wrong order."], "caution": "Some of these results are doubtful; see the notes after them.", "values": {"formation_energy_eV_per_atom": -0.241, "energy_above_hull_meV_per_atom": 16, "cohesive_energy_eV_per_atom": 4.49, "band_gap_eV": 0.0, "states_at_fermi_level_per_eV_per_atom": 0.56, "unenhanced_sommerfeld_coefficient_mJ_per_K2_per_mol_of_atoms": 1.32, "density_g_per_cm3": 9.83, "volume_Å3_per_atom": 11.44, "magnetic_order": "ferromagnetic", "kind_of_order_is_decided_in_this_method": false, "net_moment_μB_per_formula_unit": 3.9, "formation_energy_with_spin_orbit_eV_per_atom": -0.243, "band_gap_with_spin_orbit_eV": 0.0, "states_at_fermi_level_with_spin_orbit_per_eV_per_atom": 0.57, "dimensions_of_bonding": 3, "is_polar": false, "nearest_neighbours_Å": {"Ni–Ni": 2.48, "Ni–Ga": 2.49, "Ni–Zn": 2.49, "Hf–Ni": 2.55}, "neighbours": {"Hf": "12 Ni (4 at 2.55 and 8 at 2.61 Å) [cuboctahedron]", "Ni1": "4 Hf at 2.55 Å and 8 Ni at 2.61 Å [cuboctahedron]", "Ni2": "8 Ni at 2.49 Å and 4 Ga at 2.55 Å [cuboctahedron]", "Ni3": "8 Ni (4 at 2.48 and 4 at 2.49 Å) and 4 Zn at 2.55 Å [cuboctahedron]", "Ni4": "8 Ni (2 at 2.48, 4 at 2.55 and 2 at 2.61 Å), 2 Zn at 2.49 Å and 2 Hf at 2.61 Å [cuboctahedron]", "Ni5": "2 Zn at 2.49 Å, 8 Ni (4 at 2.49 and 4 at 2.55 Å) and 2 Ga at 2.49 Å [cuboctahedron]", "Zn": "12 Ni (8 at 2.49 and 4 at 2.55 Å) [cuboctahedron]", "Ga": "12 Ni (8 at 2.49 and 4 at 2.55 Å) [cuboctahedron]"}, "shortest_distances_of_other_pairs_Å": {"Zn–Ga": 3.44, "Hf–Hf": 3.6, "Zn–Zn": 3.6, "Ga–Ga": 3.6, "Hf–Zn": 3.62}, "lowest_mixture_of_other_formulas": [{"formula": "Ni3Ga", "space_group": "Pm-3m", "share_of_atoms": 0.25, "formation_energy_eV_per_atom": -0.278, "structure_is_from": "the Materials Project"}, {"formula": "HfNi3", "space_group": "R-3m", "share_of_atoms": 0.25, "formation_energy_eV_per_atom": -0.498, "structure_is_from": "the Materials Project"}, {"formula": "NiZn", "space_group": "P4/mmm", "share_of_atoms": 0.25, "formation_energy_eV_per_atom": -0.254, "structure_is_from": "the Materials Project"}, {"formula": "Ni", "share_of_atoms": 0.25}], "energy_above_that_mixture_meV_per_atom": 16}, "structure": {"cell": {"a": 3.6, "c": 14.119}, "sites": [["Hf", "1a", 0, 0, 0], ["Ni", "1c", 0.5, 0.5, 0], ["Ni", "1d", 0.5, 0.5, 0.5], ["Ni", "2h", 0.5, 0.5, 0.2555], ["Ni", "4i", 0, 0.5, 0.1343], ["Ni", "4i", 0, 0.5, 0.3778], ["Zn", "2g", 0, 0, 0.2564], ["Ga", "1b", 0, 0, 0.5]], "relaxed_in": "r²SCAN", "before_relaxation": {"source": "a calculated one, made by putting other elements into a structure from the Materials Project or the Crystallography Open Database and relaxing it with the learned potential PET-OMat", "space_group": "P4/mmm", "cell": {"a": 3.628, "c": 14.292}, "sites": [["Hf", "1a", 0, 0, 0], ["Ni", "1c", 0.5, 0.5, 0], ["Ni", "1d", 0.5, 0.5, 0.5], ["Ni", "2h", 0.5, 0.5, 0.2551], ["Ni", "4i", 0, 0.5, 0.1335], ["Ni", "4i", 0, 0.5, 0.3782], ["Zn", "2g", 0, 0, 0.2561], ["Ga", "1b", 0, 0, 0.5]]}}, "notes_on_the_results": {"notes": ["The formation energy is relative to hcp Hf, ferromagnetic fcc Ni, hcp Zn and α-Ga.", "The magnetic order is undecided, since the lowest states are too close to rank with confidence."]}, "run_times": {"relaxation_and_ground_state": ["The learned potential PET-OMat, first guess at the structure, which DFT may not use (16 atoms): 9 s on 4 vCPUs (AMD EPYC).", "r²SCAN single point, 13 runs (16 atoms): from 7 s (196 k-points, light settings) to 28 s (196 k-points, spin-polarised, light settings) on 4 vCPUs (AMD EPYC), summing to 3.4 min.", "r²SCAN single point, 12 runs (spin-polarised): from 14 s (16 atoms, 484 k-points) to 74 s (32 atoms, 242 k-points) on 16 vCPUs, summing to 5.6 min.", "r²SCAN single point (32 atoms, 100 k-points, spin-polarised, light settings): 72 s on 32 vCPUs (Intel Xeon).", "r²SCAN relaxation (16 atoms, 200 k-points, spin-polarised, 6 steps): 19 s on 16 vCPUs (AMD EPYC).", "r²SCAN single point, 13 runs (32 atoms, 100 k-points, spin-polarised, light settings): 97 s to 13 min each on 16 vCPUs, summing to 78 min.", "r²SCAN single point, 2 runs (32 atoms, 100 k-points, spin-polarised, light settings): 2.6 to 2.8 min each on 32 vCPUs (AMD EPYC).", "r²SCAN single point, with its SCF unconverged (32 atoms, 100 k-points, spin-polarised, light settings): 3.8 min on 16 vCPUs (Intel Xeon).", "r²SCAN single point with band energies (16 atoms, 484 k-points, bands at 141 k-points, spin-polarised): 96 s on 16 vCPUs (Intel Xeon).", "r²SCAN single point with density of states (16 atoms, 98 k-points, 784-point k-mesh for the density of states, spin-polarised): 20 s on 16 vCPUs (Intel Xeon).", "r²SCAN+SOC single point with density of states (16 atoms, 98 k-points, 784-point k-mesh for the density of states): 43 s on 16 vCPUs (AMD EPYC).", "Together these used 28 vCPU-hours."]}}